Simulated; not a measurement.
{"formula": "Ag3(AsF6)F2", "space_group": "C222", "property": "band gap under pressure", "method": {"name": "r²SCAN+rVV10, from cells of slightly less and more volume with the shape and atoms relaxed, at 0 K", "program": "dft", "known_error": "In our tests of r²SCAN on nine mostly stiff crystals without moments, the gap's dE/d ln V was on average 1.0 eV from the measured one and its dE/dP 7 meV per GPa, though a soft crystal's error per GPa can be many times that."}, "notes": ["The remaining notes are on the crystal's structure and ground state.", "r²SCAN+rVV10 puts Cu's and Ag's filled d levels too high, so such a compound's gap is typically 1 to 2 eV too narrow, and can close."], "caution": "Some of these results are doubtful; see the notes after them.", "structure": {"cell": {"a": 5.599, "b": 7.609, "c": 8.836}, "sites": [["Ag", "2a", 0, 0, 0], ["Ag", "4k", 0.25, 0.25, 0.7956], ["As", "2d", 0, 0, 0.5], ["F", "4g", 0, 0.2781, 0], ["F", "4h", 0, 0.2266, 0.5], ["F", "8l", 0.2197, -0.0043, 0.6409]], "relaxed_in": "r²SCAN+rVV10", "starting_structure": "a calculated one from the Alexandria database"}, "values": {"gap_slope_with_pressure_meV_per_GPa": -142, "gap_slope_with_log_volume_eV": 2.09, "least_direct_gap_slope_with_log_volume_eV": 2.09, "hydrostatic_bulk_modulus_GPa": 14.8}, "ground_state": {"method": "r²SCAN+rVV10", "program": "dft", "energy_above_hull_meV_per_atom": 116, "band_gap_eV": 1.69, "magnetic_order": "none"}, "notes_on_the_results": {"notes": ["With 2% less and more volume (steps of 0.02 in ln V), and the shape and atoms relaxed, the pressure changes by +0.33 and −0.27 GPa, which is a bulk modulus of 14.8 GPa. Each 1% of volume changes a by 0.64%, b by 0.55% and c by −0.19%.", "The r²SCAN+rVV10 gap changes by −43 meV when squeezed and by +41 meV when stretched, so dE/d ln V is 2.09 eV and dE/dP is −141.8 meV per GPa.", "The gap stays direct, so the least direct gap has nearly the same slope.", "A small strain leads to a lower energy, so the structure may be unstable, and these results are for it with its symmetry kept.", "The remaining notes are on the crystal's structure and ground state.", "The crystal's relaxation moved far from the starting structure.", "The crystal's strongest bonds, judged by their lengths, formed layers before its relaxation, and now form a three-dimensional network."]}, "run_times": {"this_property": ["r²SCAN+rVV10 relaxation in a fixed cell, 8 runs (12 atoms, 240 k-points): from 12 s (1 step) to 25 s (4 steps) on 16 vCPUs (AMD EPYC), summing to 2.3 min.", "r²SCAN+rVV10 single point with band energies, 3 runs (12 atoms, 48 k-points, bands at 42 k-points): 17 to 18 s each on 4 vCPUs (AMD EPYC), summing to 52 s.", "Together these used 41 vCPU-minutes."]}}